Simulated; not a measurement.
{"formula": "NiTi0.5Mn0.5O3", "space_group": "R-3", "property": "random alloy", "of": {"alloy": "NiTi1-xMnxO3", "x": 0.5}, "method": {"name": "r²SCAN+U (U = 2.4 eV on Ni, 1.7 eV on Mn and 1.4 eV on Ti) on a special quasirandom cell of 80 atoms, at 0 K and without the entropy of mixing; the gap is HSE06's without spin–orbit coupling, from that cell's highest filled level to its lowest empty one", "program": "The DFT code, and icet 4.0 for the arrangement", "known_error": "In our tests on 44 magnetic insulators of 3d metals, HSE06 missed the measured gap, mostly an edge of absorption, by 0.7 eV on average, and was usually too wide."}, "notes": ["The gap is that of one small arrangement, whose outermost levels may lie on a few atoms, so it can differ in a larger cell.", "r²SCAN+U can choose the wrong magnetic order for an end member, or give one to a crystal that really has none.", "The distances are means over each shared site's 6 nearest atoms.", "The formation energy is relative to Ni's fitted energy, Mn's fitted energy, Ti's fitted energy and O₂'s fitted energy."], "values": {"band_gap_eV": 3.11, "mixing_energy_meV_per_atom": 12.0, "interaction_parameter_eV_per_shared_site": 0.241, "formation_energy_eV_per_atom": -2.057, "net_spin_moment_μB_per_atom": 0.1, "mean_sizes_of_spin_moments_in_atomic_spheres_μB": {"Ni": 1.67, "Mn": 2.54, "O": 0.07}, "density_g_per_cm3": 5.36, "volume_Å3_per_atom": 9.79, "volume_above_vegards_law_percent": 0.0, "mean_nearest_neighbour_distances_Å": {"Ti–O": 1.97, "Mn–O": 1.91}}, "structure": {"cell": {"a": 4.976, "c": 13.698}, "sites": [["Ni", "6c", 0, 0, 0.1468], [{"Ti": 0.5, "Mn": 0.5}, "6c", 0, 0, 0.349], ["O", "18f", 0.0173, 0.7032, 0.2545]], "relaxed_in": "r²SCAN+U", "starting_structure": "one between the relaxed NiTiO3 and NiMnO3, both begun in the structure of NiTiO3, which is a measured one from the Crystallography Open Database"}, "ground_state": {"method": "r²SCAN+U", "program": "dft", "energy_above_hull_meV_per_atom": 12}, "notes_on_the_results": {"notes": ["The cell's spins were started in the ferrimagnetic order that was found for NiMnO3. Another cell, which was started in NiTiO3's order, gave a mixing energy of 17.7 meV per atom, at x = 0.5. No other start was tried, so a lower state may exist, and a real alloy's spins may be disordered. The mixing energy is taken from each end member's own lowest state, which for NiTiO3 is antiferromagnetic.", "Of its spins, 8 of the 8 on Mn ended against the net moment, and none had turned over.", "The structure is the supercell's average, in NiTiO3's symmetry, and the atoms lie up to 0.07 Å from its sites. A learned potential took the relaxation's first steps, and DFT finished it."]}, "run_times": {"this_property": ["r²SCAN+U single point, 8 runs: from 5 s (10 atoms, 98 k-points, spin-polarised) to 11 s (20 atoms, 49 k-points, spin-polarised, light settings) on 4 vCPUs, summing to 67 s.", "r²SCAN+U single point, 7 runs (spin-polarised): from 6 s (20 atoms, 64 k-points, light settings) to 9 s (10 atoms, 8×8×8 k-mesh) on 16 vCPUs, summing to 54 s.", "r²SCAN+U relaxation (10 atoms, 98 k-points, spin-polarised, 7 steps): 17 s on 4 vCPUs (Intel Xeon Platinum 8488C).", "r²SCAN+U single point with band energies (20 atoms, 256 k-points, bands at 46 k-points, spin-polarised): 12 s on 16 vCPUs (AMD EPYC).", "r²SCAN+U single point with band energies, 2 runs (20 atoms, 256 k-points, spin-polarised): 3 s (bands at 31 k-points) and 3 s (bands at 30 k-points) on one H100 GPU.", "The learned potential PET-OMat, first guess at the structure, which DFT may not use (10 atoms): 6 s on 4 vCPUs (AMD EPYC).", "r²SCAN+U single point, 16 runs: from 7 s (10 atoms, 100 k-points, light settings) to 29 s (10 atoms, 432 k-points, spin-polarised) on 4 vCPUs (Intel Xeon), summing to 4.0 min.", "r²SCAN+U single point, 10 runs (spin-polarised): from 7 s (20 atoms, 64 k-points, light settings) to 8.3 min (80 atoms, 60 k-points) on 16 vCPUs (Intel Xeon), summing to 17 min.", "r²SCAN+U relaxation, 4 runs (spin-polarised): from 7 s (10 atoms, 100 k-points, 6 steps) to 6.9 min (80 atoms, 3×3×3 k-mesh, 5 steps) on 16 vCPUs (Intel Xeon), summing to 14 min.", "r²SCAN+U relaxation (10 atoms, 4×4×4 k-mesh, spin-polarised, 5 steps): 19 s on 4 vCPUs (Intel Xeon).", "r²SCAN+U single point with band energies, 5 runs (spin-polarised): from 9 s (10 atoms, 432 k-points, bands at 19 k-points) to 11 min (80 atoms, 60 k-points, bands at 98 k-points) on 16 vCPUs (Intel Xeon), summing to 21 min.", "The learned potential PET-OMat, relaxations of the shaken end members, with the choice of their supercell, 2 runs (80 atoms): 25 to 27 s each on 4 vCPUs (AMD EPYC).", "icet and the learned potential PET-OMat, search for a special quasirandom structure, and its relaxation to start DFT from, 2 runs (80 atoms): 31 to 33 s each on 4 vCPUs (AMD EPYC).", "HSE06 single point with band energies (80 atoms, 8 k-points, bands at 3 k-points, spin-polarised): 13 min on 32 vCPUs (Intel Xeon).", "Together these used 21 vCPU-hours and 6 s of an H100.", "Its runs, timed or not, include those on its pure end members."]}}